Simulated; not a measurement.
{"formula": "RbRuH2Cl8", "space_group": "P-1", "property": "band gap", "method": {"name": "HSE06, without phonons or spin–orbit coupling", "program": "dft", "known_error": "In our one test on a magnet of a 4d or 5d metal HSE06's gap was about 2 eV wider than the measured one, and in 44 magnetic insulators of 3d metals it missed by 0.7 eV on average."}, "notes": ["Whether the gap is direct is judged in the zone of the magnetic cell, which is twice as large as the crystal's primitive cell and folds its bands.", "The remaining notes are on the crystal's structure and ground state.", "r²SCAN+rVV10 can choose the wrong magnetic order, or give one to a crystal that really has none."], "caution": "The crystal's structure or ground state is in some doubt; see the notes after the results.", "structure": {"cell": {"a": 6.051, "b": 6.239, "c": 7.615, "alpha": 84.12, "beta": 77.51, "gamma": 80.33}, "sites": [["Rb", "1a", 0, 0, 0], ["Ru", "1f", 0.5, 0, 0.5], ["H", "2i", 0.3695, 0.4146, 0.2008], ["Cl", "2i", 0.1416, 0.1977, 0.5518], ["Cl", "2i", 0.208, 0.457, 0.1065], ["Cl", "2i", 0.3546, 0.6969, 0.6561], ["Cl", "2i", 0.4442, 0.8935, 0.2332]], "relaxed_in": "r²SCAN+rVV10", "starting_structure": "a calculated one from the Alexandria database"}, "values": {"band_gap_eV": 1.94, "gap_type": "indirect, but nearly direct", "least_direct_gap_eV": 1.97}, "ground_state": {"method": "r²SCAN+rVV10", "program": "dft", "energy_above_hull_meV_per_atom": 11, "band_gap_eV": 1.09, "magnetic_order": "antiferromagnetic"}, "notes_on_the_results": {"notes": ["The remaining notes are on the crystal's structure and ground state.", "The ground state leaves out spin–orbit coupling, which is strong on Ru, and can change or remove the moments, and with them the order and any gap."]}, "run_times": {"this_property": ["HSE06 single point with band energies (24 atoms, 18 k-points, bands at 8 k-points, spin-polarised): 41 s on 32 vCPUs (Intel Xeon)."]}}